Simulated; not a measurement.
{"formula": "SrLaAgTe2Se", "space_group": "Cmcm", "property": "lattice thermal conductivity", "of": {"temperature_K": 300}, "method": {"name": "the phonons' Boltzmann equation with three-phonon, four-phonon and isotope scattering, and wave-like tunnelling between branches, on forces from r²SCAN+rVV10", "program": "The DFT code, phono3py 4.13 and FourPhonon 1.3, with our own scripts for the force constants", "known_error": "In our test of r²SCAN near 300 K on 44 crystals that are bonded in three dimensions, it lay typically 13% above single crystals' measured values and 50% above polycrystals', and one in ten was off by a factor of 2."}, "notes": ["The crystal is taken as perfectly ordered, and any mixing of its elements on one kind of site, as in a solid solution, would usually lower the conductivity, and greatly if their masses differ widely.", "The conductivity is a mean over directions, for the perfect lattice as it is at 0 K, whether or not that survives to this temperature.", "The force constants were fitted to the forces in 118 randomly displaced supercells, with Born charges found by perturbation theory with r²SCAN.", "The strongest bonds set the cubic forces' share, which says little of a loosely held atom.", "The carriers' medians are weighted by the heat that each mode carries, and that of the free path needn't be the product of the other two. These medians follow whichever modes still carry the heat, so more scattering can raise them.", "Branches are counted from the lowest at each wavevector.", "The phonons' mesh has 750 wavevectors, and a listed mode's share of the heat is that of all its equivalent wavevectors together. The modes nearest Γ also stand for the longer waves that the mesh misses, so their shares, and those of the lowest frequencies, depend on the mesh.", "Tunnelling between branches is in the conductivity, and is left out of the shares of the heat and of the medians.", "Wavevectors q are in the reciprocal axes of the conventional cell.", "The values leave out spin–orbit coupling.", "The remaining notes are on the crystal's structure and ground state.", "r²SCAN+rVV10 puts Cu's and Ag's filled d levels too high, so such a compound's gap is typically 0.6 to 1.1 eV too narrow, and can close.", "With spin–orbit coupling a gap in r²SCAN+rVV10 is usually too narrow, so it needn't be nearer the real one than the gap without."], "values": {"conductivity_W_per_m_K": 1.3, "conductivity_by_axis_W_per_m_K": {"a": 1.8, "b": 1.1, "c": 1.2}, "isotopically_pure_conductivity_W_per_m_K": 1.4, "conductivity_in_100_nm_grains_W_per_m_K": 1.0, "conductivity_by_axis_within_one_100_nm_grain_W_per_m_K": {"a": 1.4, "b": 0.72, "c": 0.94}, "frequency_below_which_heat_is_carried_in_100_nm_grains_cm-1": {"50%": 40, "90%": 104}, "percent_of_heat_by_the_lowest_three_branches_in_100_nm_grains": 57, "lattice_thermal_diffusivity_mm2_per_s": 1.0, "isochoric_heat_capacity_MJ_per_m3_K": 1.33, "heat_carriers": {"median_free_path_nm": 19, "median_speed_km_per_s": 1.6, "median_lifetime_ps": 11, "percent_of_heat_capacity_that_carries_half_the_heat": 1.2}, "frequency_below_which_heat_is_carried_cm-1": {"50%": 33, "90%": 94}, "percent_of_heat_by_frequency_cm-1": {"0 to 20": 25, "20 to 40": 36, "40 to 60": 20, "60 to 80": 5, "80 to 100": 5, "100 to 120": 4, "over 120": 4}, "percent_of_heat_by_branch": {"1": 26, "2": 19, "3": 22, "4": 6, "5": 5, "6": 1, "7 to 36": 20}, "modes_that_carry_the_most_heat": [{"branch": 1, "at": "q = (1/15, 1/5, 0)", "equivalent_wavevectors": 4, "frequency_cm-1": 12, "speed_km_per_s": 1.8, "lifetime_ps": 210, "percent_of_heat": 4.9}, {"branch": 3, "at": "q = (0, 1/5, 0)", "equivalent_wavevectors": 2, "frequency_cm-1": 15, "speed_km_per_s": 3.3, "lifetime_ps": 85, "percent_of_heat": 3.5}, {"branch": 3, "at": "q = (1/15, 0, 0)", "equivalent_wavevectors": 2, "frequency_cm-1": 18, "speed_km_per_s": 3.5, "lifetime_ps": 60, "percent_of_heat": 3.1}, {"branch": 3, "at": "q = (0, 0, 1/5)", "equivalent_wavevectors": 2, "frequency_cm-1": 21, "speed_km_per_s": 3.2, "lifetime_ps": 32, "percent_of_heat": 1.8}, {"branch": 3, "at": "q = (1/15, 1/5, 1/5)", "equivalent_wavevectors": 8, "frequency_cm-1": 31, "speed_km_per_s": 3.1, "lifetime_ps": 11, "percent_of_heat": 1.6}, {"branch": 3, "at": "q = (1/15, 0, 1/5)", "equivalent_wavevectors": 4, "frequency_cm-1": 27, "speed_km_per_s": 3.3, "lifetime_ps": 17, "percent_of_heat": 1.5}, {"branch": 3, "at": "q = (1/15, 1/5, 0)", "equivalent_wavevectors": 4, "frequency_cm-1": 25, "speed_km_per_s": 3.5, "lifetime_ps": 16, "percent_of_heat": 1.5}, {"branch": 1, "at": "q = (1/15, 1/5, 1/5)", "equivalent_wavevectors": 8, "frequency_cm-1": 16, "speed_km_per_s": 1.7, "lifetime_ps": 33, "percent_of_heat": 1.4}], "heat_capacity_weighted_anharmonic_linewidth_percent_of_frequency": 2.5, "cubic_forces_at_classical_thermal_displacements_percent_of_harmonic": 21, "four_phonon_percent_of_heat_carrying_phonons_scattering": 11, "tunnelling_percent_of_conductivity": 9}, "structure": {"cell": {"a": 4.475, "b": 14.593, "c": 11.16}, "sites": [["Ag", "4c", 0, 0.4773, 0.25], ["Sr", "4c", 0, 0.7359, 0.25], ["La", "4a", 0, 0, 0], ["Te", "8f", 0, 0.3497, 0.0643], ["Se", "4c", 0, 0.0831, 0.25]], "relaxed_in": "r²SCAN+rVV10", "starting_structure": "a calculated one from the Open Quantum Materials Database"}, "ground_state": {"method": "r²SCAN+rVV10", "program": "dft", "energy_above_hull_meV_per_atom": 32, "magnetic_order": "none"}, "notes_on_the_results": {"notes": ["The conductivity would be 12% higher without four-phonon scattering, and 1% lower in the relaxation-time approximation.", "Our own correction for the longest sound waves, which phono3py's mesh samples poorly, gives 10% of the conductivity.", "The grains' walls are taken to scatter every phonon. The conductivity in grains includes 0.12 W/(m K) of tunnelling, which was calculated again with the walls' scattering added to the modes' widths. The values by axis within one grain include tunnelling.", "Tunnelling isn't calculated again for the mean values without four-phonon scattering and with one isotope of each element, but is held at 0.12 W/(m K).", "By the fitted force constants, the lowest optical mode at Γ is 43 cm⁻¹, with 44% of its kinetic energy on Te, 30% on La and 16% on Sr; and the lowest mode of the waves that double the cell, at q = (0, 0, 1/2), is 26 cm⁻¹, moving the atoms mostly along b, with 41% of its kinetic energy on Te, 21% on La, 16% on Sr and 12% on Ag. Under 40 cm⁻¹ the fit can be off by tens of cm⁻¹, and can hide a weak instability. A mode can be low because its atoms are heavy, so these shares needn't show which atom is held most loosely.", "A separate calculation of its harmonic spectrum, by frozen waves, found no imaginary mode at its own wavevectors."]}, "run_times": {"this_property": ["Drawing of randomly displaced supercells: 1 s on 4 vCPUs (AMD EPYC).", "r²SCAN+rVV10 single point, 122 runs: from 9 s (36 atoms, 2×2×2 k-mesh) to 53 s (60 atoms, 12 k-points) on 16 vCPUs (AMD EPYC), summing to 49 min.", "r²SCAN DFPT permittivity and Born charges with their ground state (12 atoms, 48 k-points, further k-points of its own for the field's response): 64 s on 16 vCPUs (AMD EPYC).", "phono3py and FourPhonon, phonon Boltzmann transport with three-phonon scattering and randomly sampled four-phonon processes, after a fit of force constants to given forces (12 atoms, 750 three-phonon q-points): 5.1 min on 16 vCPUs (AMD EPYC).", "Together these used 15 vCPU-hours."]}}